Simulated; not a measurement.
{"formula": "Co7Rh3", "space_group": "C2/m", "property": "electric field gradients and quadrupole couplings", "method": {"name": "r²SCAN", "program": "dft", "known_error": "In our tests on 74 crystals, none a known magnet or with a U, 83 quadrupole couplings lay typically 10% from the measured ones, but small ones can be far off, and in four salts with nearly degenerate d orbitals Fe's Mössbauer splittings were mostly 1.6 to 3 times too large."}, "notes": ["The gradients are for atoms at rest. Vzz is the tensor's principal value of largest size. A coupling is the size of eQVzz/h, for the isotope's tabulated quadrupole moment Q (Stone, IAEA, INDC(NDS)-0833, 2021). A site's number counts its element's sites in the structure's order.", "The gradients are those of the magnetic state, whose order, uneven filling of the orbitals or slight distortion can give a site a gradient or an asymmetry that the structure's symmetry forbids. Where it makes a site's atoms differ, the largest is given. An NQR line leaves out the hyperfine field of that order, which would split it.", "The remaining notes are on the crystal's structure and ground state.", "r²SCAN puts the magnetic metals Cr, Fe and Co too low in energy beside many of their compounds, so one that has been made can seem unstable, most of all where that element is among its competing phases.", "r²SCAN can give a metal moments that are too large, or that the real one lacks, and can choose the wrong order."], "caution": "Some of these results are doubtful; see the notes after them.", "values": {"sites": {"Co1": {"Vzz_1e21_V_per_m2": 0.37, "asymmetry": 0.14, "Vzz_axis": "along c (towards a neighbouring Rh)", "isotope": "59Co", "quadrupole_coupling_size_MHz": 3.79, "highest_NQR_line_MHz": 0.81}, "Co2": {"Vzz_1e21_V_per_m2": 0.66, "asymmetry": 0.05, "Vzz_axis": "at 74° to its shortest bond (to Rh)", "isotope": "59Co", "quadrupole_coupling_size_MHz": 6.66, "highest_NQR_line_MHz": 1.43}, "Co3": {"Vzz_1e21_V_per_m2": 0.32, "asymmetry": 0.99, "isotope": "59Co", "quadrupole_coupling_size_MHz": 3.21, "highest_NQR_line_MHz": 0.615}, "Co4": {"Vzz_1e21_V_per_m2": 0.48, "asymmetry": 0.05, "Vzz_axis": "at 64° to its shortest bond (to Co)", "isotope": "59Co", "quadrupole_coupling_size_MHz": 4.83, "highest_NQR_line_MHz": 1.03}, "Rh1": {"Vzz_1e21_V_per_m2": 0.92, "asymmetry": 0.23}, "Rh2": {"Vzz_1e21_V_per_m2": 1.77, "asymmetry": 0.23}}}, "structure": {"cell": {"a": 13.132, "b": 3.654, "c": 5.144, "beta": 102.19}, "sites": [["Co", "2a", 0, 0, 0], ["Co", "4i", 0.2002, 0, 0.5983], ["Co", "4i", 0.4011, 0, 0.6979], ["Co", "4i", 0.4015, 0, 0.1975], ["Rh", "2c", 0, 0, 0.5], ["Rh", "4i", 0.197, 0, 0.1067]], "relaxed_in": "r²SCAN", "starting_structure": "a calculated one from the Alexandria database"}, "ground_state": {"method": "r²SCAN", "program": "dft", "energy_above_hull_meV_per_atom": 28, "magnetic_order": "ferromagnetic"}, "notes_on_the_results": {"notes": ["At Co1, a coarser mesh of k-points changes the gradient by 6%.", "By Löwdin's projections, Co1's d orbitals hold 7.66 electrons, and dxy + dx²−y² − (dxz + dyz)/2 − dz² is +0.04, with z along the axis of Vzz; Co2's d orbitals hold 7.65 electrons, and dxy + dx²−y² − (dxz + dyz)/2 − dz² is +0.04, with z along the axis of Vzz; Co4's d orbitals hold 7.65 electrons, and dxy + dx²−y² − (dxz + dyz)/2 − dz² is +0.04, with z along the axis of Vzz. These counts move charge from anions to cations, so they compare only between sites with like neighbours, and to about 0.03 electron. A positive imbalance makes Vzz more positive, but uneven p orbitals, which aren't counted, often outweigh it.", "At Rh1 and Rh2, a coarser mesh of k-points may change the gradient by up to a quarter, or by 0.04 × 10²¹ V/m² where it is small.", "Where the asymmetry is near 1, Vzz's sign and axis say little.", "The remaining notes are on the crystal's structure and ground state.", "The ground state leaves out spin–orbit coupling, which is strong on Rh, and can change or remove the moments, and with them the order and any gap."]}, "run_times": {"this_property": ["r²SCAN single point with electric field gradients, 2 runs (10 atoms, spin-polarised): 1.7 min (1,600 k-points) and 9.4 min (3,600 k-points) on 16 vCPUs.", "r²SCAN single point (10 atoms, 768 k-points, spin-polarised): 2.1 min on 16 vCPUs (Intel Xeon).", "Together these used 3.5 vCPU-hours."]}}